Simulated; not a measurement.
{"formula": "CuAgGa", "space_group": "P4/nmm", "property": "plasma frequency and Fermi velocity", "method": {"name": "r²SCAN", "program": "The DFT code and BoltzTraP2 26.3.1", "known_error": "In our tests on 28 metals, its plasma frequencies missed the measured ones by 13% in the median and were mostly too high, most of all in the magnets Fe and FeSn, at 1.7 and 2.6 times the measured."}, "notes": ["BoltzTraP2 interpolated the bands from 546 irreducible k-points. The sums over the Fermi surface are at 300 K, without spin–orbit coupling. The plasma frequency is Drude's, unscreened. All electrons are taken to have one mean free path λ, which isn't calculated. Correlations that make electrons heavier are left out."], "structure": {"origin_choice": 2, "cell": {"a": 2.98, "c": 9.923}, "sites": [["Cu", "2c", 0.25, 0.25, 0.0684], ["Ag", "2c", 0.25, 0.25, 0.3975], ["Ga", "2c", 0.25, 0.25, 0.7886]], "relaxed_in": "r²SCAN", "starting_structure": "a calculated one from the Alexandria database"}, "values": {"plasma_frequency_eV": 7.91, "rms_fermi_velocity_1e5_m_per_s": 12.3, "resistivity_times_mean_free_path_1e-16_ohm_m2": 9.95, "lowest_plasma_frequency_eV": 7.39, "highest_plasma_frequency_eV": 8.16, "resistivity_times_mean_free_path_along_best_axis_1e-16_ohm_m2": 9.25, "resistivity_times_mean_free_path_along_worst_axis_1e-16_ohm_m2": 11.8}, "ground_state": {"method": "r²SCAN", "program": "dft", "energy_above_hull_meV_per_atom": 68, "magnetic_order": "none"}, "notes_on_the_results": {"notes": ["The plasma frequency is 8.16 eV in the ab plane and 7.39 along c, with a root mean square of 7.91. On their own k-mesh, these sums have 0.23 states per eV and atom at the Fermi level.", "The resistivity times λ is 9.25 × 10⁻¹⁶ Ω m² in the ab plane and 11.8 along c, with a harmonic mean of 9.95."]}, "run_times": {"this_property": ["r²SCAN single point with band energies, 4 runs (6 atoms, 484 k-points): from 7 s (bands at 98 k-points) to 11 s (bands at 320 k-points) on 4 vCPUs (AMD EPYC), summing to 36 s.", "r²SCAN single point with band energies (6 atoms, 484 k-points, bands at 546 k-points): 5 s on 16 vCPUs (AMD EPYC).", "BoltzTraP2, band interpolation and Boltzmann transport, 3 runs (6 atoms, 4 bands): from 8 s (98 irreducible k-points) to 10 s (225 irreducible k-points) on 4 vCPUs (Intel Xeon), summing to 26 s.", "Together these used 5.5 vCPU-minutes."]}}